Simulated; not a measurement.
{"material": "amorphous Hf₅₇Ti₂₄Al₁₁Si₈ oxide", "nominal_atomic_percent": {"Al": 3.74, "Hf": 19.35, "O": 66.04, "Si": 2.72, "Ti": 8.15}, "how_its_cells_were_made": "The learned potential PET-MAD-S 1.6 cooled 6 melts of about 100 atoms (starting temperature 4000 to 4500 K) at 89 to 99 K/ps, with its pressure corrected to DFT's, to 45% of their starting temperature, and then to 300 K in a few ps. VASP, in r²SCAN+rVV10 without spin, then relaxed each glass's atoms and volume at 0 K. Springs kept the hot anions from pairing. So fast a quench leaves more disorder than a real glass has, and the composition may really crystallise or unmix.", "cells": 6, "density": {"method": "The volume that VASP's r²SCAN+rVV10 gave after the learned potential's quench.", "known_error": "It was 4% from the measured density (root mean square) in 45 oxide glasses and dense films.", "g_per_cm3": 7.05}, "thermal_conductivity": {"method": "Calculated by the harmonic theory of Allen and Feldman, in r²SCAN+rVV10 without spin, by our plane-wave PAW DFT code. That relaxed each cell's atoms again at its volume, to 0.003 eV/Å, and found its force constants by perturbation theory, at 500 eV and Γ. They were interpolated to 4×4×4 wavevectors, with the long-ranged forces of the Born charges. A mode's diffusivity sums its couplings to the others by the heat flux, and we gave that sum's delta function a Gaussian's standard deviation of 1.2 to 1.3 meV, which is four spacings of the lower half of the modes. The modes have Bose–Einstein statistics, and the structure is frozen at every temperature. Anharmonicity, the long free paths of sound waves, any electrons' heat and a film's interfaces are left out.", "known_error": "It usually reads low, and it failed its check on films. For about 55 bulk oxide glasses at room temperature, it gave a median 0.8 of the measured value, and 0.65 to 1.1 for eight in ten. About a quarter of those were measured as diffusivities, which we multiplied by our own heat capacities. For 19 oxide and nitride films the median was 0.8 too, but that range was 0.5 to 1.6, and it predicted the changes between one laboratory's films no better than assuming none. In–Zn and In–Ga–Zn oxides read 0.45 to 0.75, and no oxide of Hf or Zr could be checked. Other temperatures are nearly unchecked, and the cold values can be much lower still, as Si₃N₄'s was at 100 K.", "numerical_tests": "In tests on three to fourteen oxide cells each, other k-points, a higher cutoff or HSE06 moved the value at 300 K by under 2%. Twice the atoms moved Al₂O₃'s by 2%, and SiO₂'s by −1 ± 8%. VASP's force constants, with our own sum, agreed within 3% in two cells.", "cautions": ["Some of these results are doubtful; see the notes after them."], "at_300_k_w_per_m_k": 0.828, "its_standard_error_over_the_cells": 0.01, "by_cell_at_300_k_w_per_m_k": {"1": 0.876, "2": 0.82, "3": 0.792, "4": 0.823, "5": 0.805, "6": 0.853}, "thermal_diffusivity_at_300_k_mm2_per_s": 0.331, "by_temperature_w_per_m_k": {"100 K": 0.375, "150 K": 0.536, "200 K": 0.663, "250 K": 0.758, "300 K": 0.828, "400 K": 0.919, "500 K": 0.971, "600 K": 1.0}, "notes_on_the_results": {"cautions": ["In cells 4 and 6, some interpolated modes away from Γ are imaginary, and are left out."]}}, "minimum_thermal_conductivity": {"method": "Cahill and Pohl's formula, for comparison, with the speeds of sound from Voigt's averages of VASP's r²SCAN+rVV10 elastic constants. For those a learned potential proposed how the ions follow a strain.", "known_error": "For about 75 oxides and nitrides, the value at 300 K was a median 1.0 times the measured one, and 0.7 to 1.6 for eight in ten. Such cells' Young's moduli average about a fifth under the measured ones, so the speeds are probably a tenth low.", "longitudinal_and_transverse_speeds_km_per_s": [5.11, 2.65], "at_300_k_w_per_m_k": 0.98, "at_high_temperature_w_per_m_k": 1.1}, "thermodynamics": {"method": "Our harmonic sums over the same r²SCAN+rVV10 modes of our DFT code, at constant volume.", "known_error": "They weren't checked against measurements. They leave out anharmonicity, expansion, the glass transition and the configurational entropy.", "heat_capacity_j_per_g_k": {"100 K": 0.138, "150 K": 0.212, "200 K": 0.273, "250 K": 0.32, "300 K": 0.355, "400 K": 0.402, "500 K": 0.429, "600 K": 0.446}, "vibrational_entropy_at_300_k_j_per_k_and_mole_of_atoms": 18.2, "zero_point_energy_mev_per_atom": 75.0}, "vibrations": {"method": "Our sums over the same harmonic r²SCAN+rVV10 modes and Allen–Feldman diffusivities of our DFT code, with the cells pooled. A participation ratio is 1 where all atoms share a mode's energy equally.", "known_error": "They weren't checked against measurements. In four cells of various glasses, VASP's wavenumbers agreed within about 5 cm⁻¹ (root mean square). So small a cell describes the lowest band poorly, and overstates a localised mode's participation ratio.", "columns": ["per cent of the modes", "their mean diffusivity in mm²/s", "per cent of the conductivity at 300 K", "their mean participation ratio at Γ", "per cent of the infrared intensity at Γ, by the Born charges of every cell"], "by_wavenumber_per_cm": {"0 to 100": [8.0, 0.545, 18.0, 0.18, 0.8], "100 to 200": [16.2, 0.351, 22.8, 0.29, 4.6], "200 to 300": [15.0, 0.298, 16.7, 0.39, 11.6], "300 to 400": [14.3, 0.296, 14.1, 0.38, 18.5], "400 to 500": [13.5, 0.292, 11.4, 0.36, 20.7], "500 to 600": [11.9, 0.284, 8.2, 0.33, 17.0], "600 to 700": [7.7, 0.307, 4.7, 0.29, 11.1], "700 to 800": [6.4, 0.285, 2.9, 0.23, 6.5], "800 to 900": [4.2, 0.176, 0.9, 0.13, 3.7], "900 to 1000": [2.0, 0.111, 0.2, 0.06, 3.6], "1000 to 1100": [0.7, 0.098, 0.0, 0.03, 1.8], "1100 to 1200": [0.1, 0.056, 0.0, 0.02, 0.1]}}, "dielectric_response": {"method": "Perturbation theory in r²SCAN+rVV10 by our DFT code, on a shifted 2×2×2 mesh, with the ions' part from the harmonic modes at Γ. One soft mode can dominate that part in a cell, so these are medians over every cell.", "known_error": "These weren't themselves checked against measurements. In 356 oxide cells both constants were a median 2% above those of a method in VASP, whose static constant erred by about 25% against measured oxides. That one was 1.6 to 1.8 times too high for five of nine films with much La or Zr, and only 0.4 to 0.6 of the four highest measured constants, those of Nb₂O₅, SrTa₂O₆, LaLuO₃ and a bismuth borate.", "electronic_dielectric_constant": 4.28, "static_dielectric_constant": 18.6, "mean_born_charges_e": {"Al": 3.12, "Hf": 5.02, "O": -2.37, "Si": 3.63, "Ti": 4.67}}, "run_times": ["r²SCAN+rVV10 relaxation, perturbation theory with a field and Allen–Feldman sums in our DFT code, 6 runs (100 to 101 atoms): 650 to 804 s each on 16 vCPUs (AMD EPYC)."]}